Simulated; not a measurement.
{"material": "amorphous Ti₀.₆Be₀.₄O₁.₆ on GaN", "family": "amorphous insulators on GaN and silicon carbide", "design": {"channel": "GaN", "host": "Ti", "guest": "Be", "share": 0.4, "nitrogen": 0}, "what": "one cell of amorphous Ti₀.₆Be₀.₄O₁.₆", "formula": "Be18Ti27O72", "method": "Quenched from the melt with the learned potential PET-MAD, which also gave the vibrations, and relaxed with its cell in r²SCAN (our DFT code). The gap with vibrations is from one snapshot, so its difference from the gap at rest is noisy. A gap is at Γ. It passes over one filled level for every 20 anions, and up to as many empty ones that are spread over fewer than ten atoms. The optical permittivity is from r²SCAN in VASP.", "check_against_measurements": {"summary": "Barriers for holes were compared with 18 photoemission values from three groups, mostly of simple oxides on GaN. A change of insulator within one group's values was 0.63 eV off, against 1.03 eV for predicting no change, but among the metal oxides alone it was hardly better than predicting no change. Barriers for electrons failed the same check (1.6 eV off, no better than no change), and oxynitrides, the interface's own dipole and the other properties are unchecked.", "properties": {"barrier for holes": {"bar": "missed, with an error in a change of 0.63 eV, where 0.5 was allowed and predicting no change gives 1.03", "least_change_taken_as_resolved": "0.65 eV"}}, "failed": {"barrier for electrons": "an error in a change of 1.63 eV, against a bar of 0.50 and 1.60 for predicting no change"}}, "known_limit": "Against 12 measured cases on GaN and SiC, ten of this method's conduction edges were within about 0.8 eV, as often high as low. MgO's was about 3 eV too low, and that of an oxide of Al and Ti 1.5 eV too high. So a change in the barrier for electrons between insulators was no better than predicting none.", "caveats": ["By our own rule, a cell is partly crystallised if its cations' strongest Bragg peak is over half a perfect crystal's. Glassy ones have 0.15 to 0.4 of it, and some lie between.", "The hybrid's gaps of these glasses can miss those of real films by about 2 eV either way. Silica's is 9.9 eV against a measured 8.9 (Afanas'ev and Stesmans, 2000), and MgO's barriers on GaN are 2.3 eV for holes and 0.1 for electrons, against a measured 1.2 and 2.8 (Supardan and colleagues, 2019)."], "quench_ps": 15.6, "partly_crystallised": false, "density_g_cm3": 3.091, "optical_permittivity_zz": 4.011, "gap_ev": {"r2scan": 3.291, "hse06": 4.532, "dielectric_dependent_pbe0": 5.296, "dielectric_dependent_pbe0_with_vibrations": 5.141}, "cations": {"Be": {"anions_around": 3.5, "median_bond_angstrom": 1.593}, "Ti": {"anions_around": 5.37, "median_bond_angstrom": 1.934}}, "largest_force_left_ev_angstrom": 0.026, "structure_from_learned_potential": {"lattice_angstrom": [[11.192, 0.0, 0.0], [0.0, 11.192, 0.0], [0.0, 0.0, 11.192]], "sites_fractional": [["Be", 0.0827, 0.9556, 0.6287], ["O", 0.3341, 0.1717, 0.5095], ["Be", 0.3249, 0.8259, 0.7781], ["O", 0.1222, 0.6656, 0.2152], ["O", 0.3556, 0.3842, 0.4532], ["O", 0.2125, 0.7838, 0.8368], ["O", 0.9259, 0.5945, 0.0611], ["Ti", 0.951, 0.6208, 0.2389], ["O", 0.8503, 0.8876, 0.9184], ["Be", 0.9544, 0.9983, 0.4205], ["O", 0.7582, 0.6959, 0.959], ["O", 0.7288, 0.5113, 0.5017], ["O", 0.4259, 0.1971, 0.7065], ["O", 0.5608, 0.3104, 0.5585], ["Ti", 0.2953, 0.974, 0.1231], ["O", 0.0652, 0.9317, 0.765], ["O", 0.8232, 0.3168, 0.1025], ["O", 0.3189, 0.319, 0.9193], ["O", 0.6326, 0.1409, 0.1176], ["O", 0.9726, 0.9378, 0.5439], ["O", 0.3884, 0.4313, 0.1296], ["O", 0.1662, 0.1493, 0.7914], ["O", 0.4385, 0.049, 0.1242], ["O", 0.5816, 0.0163, 0.2941], ["O", 0.2854, 0.6337, 0.0128], ["Be", 0.0856, 0.7783, 0.7734], ["Ti", 0.938, 0.7507, 0.9842], ["O", 0.8155, 0.143, 0.9602], ["Be", 0.2183, 0.7596, 0.9733], ["Ti", 0.2674, 0.5415, 0.1463], ["Ti", 0.2089, 0.9615, 0.3902], ["O", 0.054, 0.2615, 0.9952], ["Ti", 0.1886, 0.3126, 0.8277], ["O", 0.3423, 0.8467, 0.4018], ["O", 0.4668, 0.9493, 0.591], ["O", 0.3286, 0.968, 0.782], ["Ti", 0.3252, 0.2311, 0.361], ["Ti", 0.2407, 0.7138, 0.3444], ["O", 0.5914, 0.6062, 0.1016], ["O", 0.523, 0.813, 0.135], ["O", 0.5255, 0.7444, 0.8905], ["Be", 0.3133, 0.5096, 0.4263], ["Be", 0.8773, 0.9239, 0.196], ["O", 0.3916, 0.7349, 0.6998], ["Ti", 0.7725, 0.4713, 0.7619], ["O", 0.3815, 0.6619, 0.2277], ["O", 0.331, 0.8434, 0.0248], ["O", 0.0992, 0.4503, 0.8833], ["Ti", 0.3567, 0.055, 0.6362], ["O", 0.0027, 0.6847, 0.8516], ["Be", 0.0702, 0.1874, 0.3161], ["O", 0.2332, 0.3566, 0.6815], ["O", 0.143, 0.4361, 0.1272], ["Be", 0.6911, 0.7887, 0.5867], ["Ti", 0.6918, 0.9128, 0.3473], ["Ti", 0.4232, 0.772, 0.5411], ["Ti", 0.6357, 0.4026, 0.4411], ["Ti", 0.7546, 0.5587, 0.0472], ["Be", 0.0845, 0.3964, 0.0114], ["O", 0.0666, 0.735, 0.6399], ["O", 0.9937, 0.4568, 0.2953], ["Ti", 0.448, 0.7133, 0.0281], ["Ti", 0.9738, 0.7708, 0.5239], ["Be", 0.016, 0.5459, 0.821], ["O", 0.8147, 0.7261, 0.5702], ["O", 0.9407, 0.7922, 0.1817], ["O", 0.1964, 0.0413, 0.0173], ["O", 0.2893, 0.0722, 0.298], ["O", 0.6652, 0.8538, 0.7148], ["O", 0.1926, 0.8799, 0.2293], ["O", 0.2273, 0.5164, 0.3214], ["O", 0.7401, 0.3227, 0.714], ["O", 0.0685, 0.0638, 0.377], ["O", 0.7392, 0.9099, 0.1592], ["O", 0.2098, 0.9814, 0.5678], ["O", 0.6549, 0.5897, 0.7404], ["O", 0.9151, 0.6547, 0.3962], ["Ti", 0.6863, 0.2479, 0.0144], ["O", 0.471, 0.5253, 0.9059], ["Ti", 0.4618, 0.3816, 0.9728], ["Ti", 0.5964, 0.9593, 0.1072], ["Ti", 0.6039, 0.231, 0.7117], ["O", 0.1713, 0.2833, 0.3199], ["O", 0.7459, 0.3135, 0.361], ["Ti", 0.1817, 0.0054, 0.856], ["Ti", 0.3822, 0.3365, 0.6108], ["O", 0.622, 0.9572, 0.9448], ["O", 0.5867, 0.3631, 0.0941], ["O", 0.5725, 0.2719, 0.8878], ["O", 0.3296, 0.6388, 0.4735], ["O", 0.5657, 0.7172, 0.5452], ["O", 0.4668, 0.2511, 0.2733], ["O", 0.1179, 0.7948, 0.4172], ["O", 0.0934, 0.8008, 0.0259], ["O", 0.922, 0.5024, 0.7333], ["Be", 0.5233, 0.13, 0.2185], ["Be", 0.8055, 0.6222, 0.4809], ["O", 0.6472, 0.0887, 0.6821], ["O", 0.8571, 0.9582, 0.3357], ["Ti", 0.6861, 0.8309, 0.8714], ["O", 0.7545, 0.4505, 0.928], ["Be", 0.6172, 0.9655, 0.6269], ["O", 0.9607, 0.2268, 0.2435], ["Be", 0.8509, 0.0081, 0.9847], ["Be", 0.1291, 0.4155, 0.2742], ["Ti", 0.5506, 0.6461, 0.2525], ["Be", 0.5014, 0.3811, 0.21], ["O", 0.7945, 0.5278, 0.2184], ["O", 0.4403, 0.4784, 0.6737], ["O", 0.6812, 0.9161, 0.508], ["O", 0.9351, 0.021, 0.0988], ["Be", 0.0873, 0.7992, 0.166], ["Ti", 0.9393, 0.188, 0.0778], ["O", 0.6495, 0.7472, 0.3265], ["Ti", 0.499, 0.604, 0.7586], ["Ti", 0.8563, 0.3683, 0.2574], ["O", 0.5485, 0.4819, 0.3147]]}, "structure_after_r2scan": {"lattice_angstrom": [[11.153, 0.001, -0.103], [0.001, 11.047, -0.011], [-0.103, -0.011, 11.368]], "sites_fractional": [["Be", 0.0863, 0.953, 0.6288], ["O", 0.3363, 0.167, 0.5048], ["Be", 0.3259, 0.823, 0.7782], ["O", 0.1236, 0.6666, 0.2131], ["O", 0.359, 0.3855, 0.4514], ["O", 0.2168, 0.7753, 0.8376], ["O", 0.9247, 0.5934, 0.0609], ["Ti", 0.948, 0.6214, 0.238], ["O", 0.8495, 0.8877, 0.9209], ["Be", 0.9577, 0.9974, 0.424], ["O", 0.7564, 0.6928, 0.9556], ["O", 0.7246, 0.5134, 0.4909], ["O", 0.4238, 0.1978, 0.7048], ["O", 0.5599, 0.3091, 0.5598], ["Ti", 0.2937, 0.9792, 0.124], ["O", 0.07, 0.9278, 0.7632], ["O", 0.8226, 0.3197, 0.1065], ["O", 0.3163, 0.3156, 0.9166], ["O", 0.6342, 0.1418, 0.12], ["O", 0.9745, 0.9358, 0.5458], ["O", 0.3878, 0.4299, 0.1269], ["O", 0.1607, 0.1513, 0.7889], ["O", 0.4388, 0.0521, 0.1255], ["O", 0.5836, 0.0194, 0.2962], ["O", 0.2875, 0.6332, 0.0156], ["Be", 0.0885, 0.7748, 0.773], ["Ti", 0.9387, 0.7493, 0.9834], ["O", 0.8146, 0.1429, 0.9645], ["Be", 0.2191, 0.759, 0.9731], ["Ti", 0.2673, 0.5412, 0.1473], ["Ti", 0.2111, 0.962, 0.3878], ["O", 0.0514, 0.2577, 0.0016], ["Ti", 0.1883, 0.3156, 0.8198], ["O", 0.3434, 0.8496, 0.4016], ["O", 0.4684, 0.9487, 0.5916], ["O", 0.3284, 0.9671, 0.7808], ["Ti", 0.3273, 0.2309, 0.3599], ["Ti", 0.2396, 0.7137, 0.3416], ["O", 0.5917, 0.6079, 0.1014], ["O", 0.5228, 0.8149, 0.1399], ["O", 0.5217, 0.7446, 0.8929], ["Be", 0.3133, 0.5102, 0.4239], ["Be", 0.878, 0.9239, 0.1986], ["O", 0.3942, 0.7356, 0.6976], ["Ti", 0.7693, 0.4716, 0.77], ["O", 0.3818, 0.6637, 0.2295], ["O", 0.3302, 0.8469, 0.0262], ["O", 0.0982, 0.4478, 0.8845], ["Ti", 0.3565, 0.0533, 0.6354], ["O", 0.0028, 0.685, 0.8515], ["Be", 0.0705, 0.1886, 0.3202], ["O", 0.232, 0.3569, 0.6763], ["O", 0.1421, 0.4355, 0.1269], ["Be", 0.6922, 0.7892, 0.5856], ["Ti", 0.6945, 0.9155, 0.3499], ["Ti", 0.4231, 0.7725, 0.5399], ["Ti", 0.6313, 0.4, 0.4377], ["Ti", 0.7524, 0.5574, 0.0482], ["Be", 0.0871, 0.3919, 0.0111], ["O", 0.0689, 0.7291, 0.6396], ["O", 0.9946, 0.4584, 0.294], ["Ti", 0.4468, 0.7176, 0.0303], ["Ti", 0.9756, 0.7676, 0.5235], ["Be", 0.015, 0.5453, 0.8233], ["O", 0.8156, 0.7254, 0.5669], ["O", 0.942, 0.7925, 0.1793], ["O", 0.1976, 0.0451, 0.0139], ["O", 0.2869, 0.0742, 0.2922], ["O", 0.6654, 0.8518, 0.7144], ["O", 0.1923, 0.8821, 0.2285], ["O", 0.2281, 0.5161, 0.319], ["O", 0.7374, 0.3244, 0.7158], ["O", 0.0704, 0.0661, 0.3836], ["O", 0.7394, 0.9118, 0.1611], ["O", 0.2115, 0.9781, 0.5684], ["O", 0.6526, 0.5916, 0.7416], ["O", 0.913, 0.6569, 0.3926], ["Ti", 0.6859, 0.2495, 0.0152], ["O", 0.4709, 0.521, 0.9039], ["Ti", 0.4592, 0.3783, 0.973], ["Ti", 0.5974, 0.9622, 0.107], ["Ti", 0.6014, 0.2312, 0.7132], ["O", 0.1718, 0.2846, 0.3207], ["O", 0.7413, 0.3115, 0.3583], ["Ti", 0.1836, 0.0079, 0.8549], ["Ti", 0.3826, 0.338, 0.6074], ["O", 0.6219, 0.9562, 0.9469], ["O", 0.5861, 0.3634, 0.0943], ["O", 0.5707, 0.2696, 0.8894], ["O", 0.3273, 0.6391, 0.4723], ["O", 0.5658, 0.7182, 0.5396], ["O", 0.4691, 0.2525, 0.2744], ["O", 0.1185, 0.7969, 0.4153], ["O", 0.0948, 0.8007, 0.0252], ["O", 0.9184, 0.5008, 0.7389], ["Be", 0.5263, 0.1318, 0.2199], ["Be", 0.8016, 0.6259, 0.4727], ["O", 0.649, 0.0888, 0.6843], ["O", 0.8612, 0.9562, 0.3376], ["Ti", 0.6845, 0.8303, 0.8705], ["O", 0.7492, 0.445, 0.9317], ["Be", 0.6186, 0.9655, 0.6263], ["O", 0.9589, 0.2261, 0.2486], ["Be", 0.8522, 0.0076, 0.9893], ["Be", 0.129, 0.4159, 0.272], ["Ti", 0.5527, 0.6489, 0.2513], ["Be", 0.5015, 0.3817, 0.2078], ["O", 0.7943, 0.5308, 0.2184], ["O", 0.4391, 0.4775, 0.6747], ["O", 0.6829, 0.9187, 0.5091], ["O", 0.9365, 0.02, 0.1033], ["Be", 0.0883, 0.7995, 0.1632], ["Ti", 0.9378, 0.1884, 0.0835], ["O", 0.6564, 0.7474, 0.3266], ["Ti", 0.4965, 0.6044, 0.7622], ["Ti", 0.8547, 0.3675, 0.2603], ["O", 0.5476, 0.483, 0.3104]]}, "run_times": ["r²SCAN and HSE06 on the channel's crystal in our DFT code (4 atoms): 11 s on 16 vCPUs (Intel Xeon).", "melt, quench and vibrations of the glass with PET-MAD, 6 runs (117 atoms): 2,431 to 4,009 s each on 4 vCPUs (AMD EPYC).", "r²SCAN relaxation of the glass in our DFT code, 6 runs (117 atoms): 171 to 417 s each on 16 vCPUs (AMD EPYC).", "levels of the glass in our DFT code, once with HSE06 and twice with dielectric-dependent PBE0, 6 runs (117 atoms): 434 to 1,098 s each on 16 vCPUs (AMD EPYC, Intel Xeon).", "melt and quench of the insulator on the channel with PET-MAD, 10 runs (294 atoms): 985 to 2,356 s each on 16 vCPUs (AMD EPYC, Intel Xeon).", "r²SCAN relaxation of the stack in our DFT code, 10 runs (384 atoms): 344 to 1,113 s each on 16 vCPUs (Intel Xeon)."]}